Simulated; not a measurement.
{"subject": "Diffusion of one Zn adatom on two layers of pseudomorphic Zn on Cu(111)", "series": ["Adatoms on two layers of pseudomorphic Zn on Cu(111), in which the adatom changes", "Zn adatoms on Cu(111), with a pseudomorphic cap beneath them, in which the cap changes"], "substrate": "The cell has Cu₄₈Zn₃₂ and one adatom, in 10.07 × 10.07 Å at 60°, and is 23.7 Å high. It was cut from the fcc crystal (a = 3.561 Å in r²SCAN+rVV10), with close-packed rows along x, and its lowest 32 atoms are held. The added element's arrangement is a chosen model, begun on the sites that continue the metal's own stacking, and wasn't compared with others, such as mixed, clustered or misfitted ones. The clean slab was relaxed in each semilocal method, also from one random shake, which found nothing lower by over 0.02 eV. No other reconstruction was tried, whatever the real face does.", "method": {"r²SCAN+rVV10": "Plane-wave PAW in the DFT code, with a cutoff of 450 eV (the middle of a smooth one), 3 × 3 k-points centred on Γ, Gaussian smearing of 0.15 eV extrapolated to zero, and a dipole correction. Sites and saddles were run without spin, unless a test of each found a lower magnetic state. Each site and saddle is converged to 0.03 eV/Å on DFT's own forces, and each saddle's DFT curvature along its path is negative or nearly zero, unless a doubt says otherwise. Forces had an SCF tolerance of 1e-6 eV an atom, which is looser than the default. Each energy had the default, and the program's search for lower electronic states.", "PBEsol": "Converged in the same way at its own lattice constant (+0.1%), with a cutoff of 420 eV. Its points began at r²SCAN+rVV10's, and it had no search of its own for other sites or paths.", "RPBE": "Converged in the same way at its own lattice constant (+3.2%), with a cutoff of 420 eV. r²SCAN+rVV10's points didn't give its barriers, so it had a search of its own, from those paths.", "search": "The learned potential PET-MAD-S v1.6.0 and then PET-OMat-S v1.0.0, corrected to this case's 20 r²SCAN+rVV10 points, proposed the structures. From 6 unlike places it found 3 sites and traced 2 paths between sites, and 6 exchanges with one surface atom, of which DFT followed the lowest if it came within about 0.6 eV of the hops. Every energy here is DFT's, but which sites a saddle joins, and the stability of each point in other directions, rest on that corrected potential. An exchange that DFT didn't follow can still end far below the adatom's lowest site.", "left_out": "The energies have no zero-point or thermal part, and no spin–orbit coupling. The cell is neutral, and the surface has no defects but those named."}, "known_errors": ["No measurement on a strained, capped, alloyed or partly covered metal was compared. Against 87 measured barriers on flat faces, mostly of metals, r²SCAN+rVV10's median error is 26% (0.08 eV), more often too high than too low, which misses our mark of 20%. Between cases that share an adatom or a substrate and differ by over 0.1 eV, it has the right order in 169 of 186 pairs, with a mean error of 47% of the mean difference. The measurements have errors too, and those of different laboratories sometimes differ severalfold. On the 67 that all three have, the median errors are 25% in r²SCAN+rVV10, 26% in PBEsol and 19% in RPBE.", "Against 26 measured adsorption energies of metal atoms, nearly all on metals, r²SCAN+rVV10's median error is 26% (0.53 eV; always guessing the measured median gives 15%), and it binds too strongly in 21. That misses our mark of 10%.", "A harder search from other starts, begun on another potential, was made for 24 random cases of this sort. It changed none of 31 barriers by over 0.03 eV, and 2 more had a value in only one of the searches. Rearranged structures are only met by chance, and it met one over 0.1 eV below the usual search's lowest in 1 of those cases. In one its lowest site was 1.6 eV (20%) higher.", "In 15 random cases on flat metals, two more layers with a finer k-mesh and more vacuum changed barriers by a mean of 0.01 eV (2% of their mean size) and at most 0.03 eV, and adsorption energies by a mean of 0.04 eV (1% or less of their mean size) and at most 0.14 eV. In 1 case the larger cell gave no barrier. In one more the two cells' lowest sites were unlike structures, 2.8 eV apart.", "In 11 random cases on flat metals, a wider cell changed barriers by a mean of 0.01 eV (3% of their mean size) and at most 0.07 eV, and adsorption energies by a mean of 0.04 eV (1% of their mean size) and at most 0.11 eV. In one more the two cells' lowest sites were unlike structures, 1.1 eV apart."], "meanings": "An adsorption energy is from the clean slab and the free atom, and is negative where the atom binds. A barrier for hopping is the highest saddle on the lowest route that was found from the adatom's lowest site to a copy of it, less that site's energy. A structure counts as rearranged, and not as a site, if an atom of the slab has left its place, or if the adatom lies over 2 Å below where it would touch the slab from above (by covalent radii).", "energies_eV": {"barrier for hopping, in the easiest direction": {"r²SCAN+rVV10": 0.008, "PBEsol": 0.01, "RPBE": 0.032}, "adsorption energy": {"r²SCAN+rVV10": -0.423, "PBEsol": -0.37, "RPBE": -0.047}}, "agreement_between_methods": ["The barrier for hopping spans 0.024 eV among these 3 methods, or 144% of their mean size.", "The adsorption energy spans 0.376 eV among these 3 methods, or 134% of their mean size.", "They agree on the sign of each energy that more than one of them gives."], "rates_per_second": {"about": "At 25, 100, 250 and 400 °C, for crossing one copy of that saddle from the site that its barrier counts from, by transition-state theory with no tunnelling or recrossing. Every method takes r²SCAN+rVV10's prefactors, which treat the adatom alone, on a held slab, as a quantum harmonic oscillator. The prefactors haven't been checked against measurements, and an error of 0.1 eV in a barrier changes a rate 49-fold at 25 °C and 5.6-fold at 400 °C.", "hopping, in the easiest direction": {"prefactor": "6.8e11, 6.8e11, 6.8e11, 6.8e11 (from vibrations of 0.7, 0.7 and 2.0 THz at the site, and 0.7 and 2.0 THz across the saddle)", "note": "The barrier is under 3 kT from 25 °C in r²SCAN+rVV10, PBEsol and RPBE. The motion is then no longer by separate hops, and the rate is only a scale.", "r²SCAN+rVV10": "5.0e11, 5.3e11, 5.7e11, 5.9e11", "PBEsol": "4.6e11, 5.0e11, 5.4e11, 5.7e11", "RPBE": "2.0e11, 2.5e11, 3.3e11, 3.9e11", "fastest_over_slowest": "2.5, 2.1, 1.7, 1.5"}}, "routes_in_r²SCAN+rVV10": {"barrier for hopping, in the easiest direction": "Routes of this height span the whole plane. On the corrected potential one of them has 2 moves, of 1.5 and 1.5 Å, and advances by (1.3, -2.2) Å."}, "sites_and_saddles_in_r²SCAN+rVV10": {"lowest site": {"place": "an fcc hollow (above no atom of the second layer)", "nearest_neighbours_A": "1 Zn at 2.78, 1 Zn at 2.79, 1 Zn at 2.80", "height_over_the_clean_slab's_outermost_atom_A": 2.4, "most_displaced_atom_of_the_slab": "Zn, by 0.03 Å", "adatom's_Bader_charge_e": 0.03, "adatom's_Hirshfeld_moment_muB": 0.0, "change_in_the_work_function_eV": 0.02, "atoms_around_the_adatom_A": "Zn 0.00 0.00 0.00; Zn 1.26 -0.74 -2.37; Zn -0.01 1.47 -2.37; Zn -1.29 -0.73 -2.37; Zn 2.51 1.46 -2.41; Zn -0.01 -2.91 -2.41; Zn -2.54 1.46 -2.41"}, "saddle of the hop": {"energy_over_the_lowest_site_eV": 0.008, "place": "a bridge", "nearest_neighbours_A": "1 Zn at 2.72, 1 Zn at 2.77", "height_over_the_clean_slab's_outermost_atom_A": 2.49, "most_displaced_atom_of_the_slab": "Zn, by 0.06 Å", "adatom's_Bader_charge_e": 0.03, "adatom's_Hirshfeld_moment_muB": 0.0, "change_in_the_work_function_eV": 0.02, "adatom's_rough_share_of_the_motion_along_the_path": 0.99, "atoms_around_the_adatom_A": "Zn 0.00 0.00 0.00; Zn 0.56 -1.07 -2.44; Zn -0.72 1.14 -2.42; Zn 1.82 1.13 -2.51; Zn -1.97 -1.06 -2.53; Zn 3.07 -1.06 -2.50; Zn -0.71 -3.24 -2.49; Zn 0.55 3.31 -2.49"}, "other site 1": {"energy_over_the_lowest_site_eV": 0.005, "place": "an hcp hollow (above an atom of the second layer)", "nearest_neighbours_A": "2 Zn at 2.81, 1 Zn at 2.82", "height_over_the_clean_slab's_outermost_atom_A": 2.43, "most_displaced_atom_of_the_slab": "Zn, by 0.07 Å", "adatom's_Bader_charge_e": 0.03, "adatom's_Hirshfeld_moment_muB": 0.0, "change_in_the_work_function_eV": 0.02, "atoms_around_the_adatom_A": "Zn 0.00 0.00 0.00; Zn 1.27 0.73 -2.40; Zn -0.01 -1.47 -2.40; Zn -1.28 0.73 -2.40; Zn -0.01 2.91 -2.46; Zn 2.51 -1.46 -2.46; Zn -2.53 -1.46 -2.46"}}, "in_the_other_searches": {"RPBE": {"lowest site": {"place": "the site atop an atom", "nearest_neighbours_A": "1 Zn at 2.84", "size_of_the_adatom's_moment_muB": 0.0}, "saddle of the easiest hop": {"place": "0.3 Å from an fcc hollow (above no atom of the second layer)", "nearest_neighbours_A": "1 Zn at 3.28, 1 Zn at 3.46, 1 Zn at 3.60", "size_of_the_adatom's_moment_muB": 0.0}}}, "clean_surface": {"work_function_eV": {"r²SCAN+rVV10": 4.46, "PBEsol": 4.41, "RPBE": 4.07}, "top_layer's_d_band_centre_from_the_Fermi_level_eV": {"r²SCAN+rVV10": {"Zn": -7.56}}}, "free_atom": {"moment_muB": {"r²SCAN+rVV10": 0.0, "PBEsol": 0.0, "RPBE": 0.0}}, "run_times": ["r²SCAN+rVV10 relaxation of a bulk metal in the DFT code (1 atoms): 8 s on 8 vCPUs (AMD EPYC).", "r²SCAN+rVV10 relaxation of a clean slab (80 atoms): 428 s on 16 vCPUs (AMD EPYC).", "search for sites and paths on the learned potential PET-MAD-S v1.6.0 (81 atoms): 238 s on 8 vCPUs (AMD EPYC).", "r²SCAN+rVV10 single points that steer the search in the DFT code, 5 runs (81 atoms): 57 to 350 s each on 16 vCPUs (AMD EPYC, AMD EPYC 9755, Intel Xeon, Intel Xeon 6975P-C).", "search for sites and paths on the learned potential PET-OMat-S v1.0.0, corrected to the DFT points so far, 9 runs (81 atoms): 91 to 327 s each on 8 vCPUs (AMD EPYC).", "r²SCAN+rVV10 points that settle a minimum, and its search for lower states, in the DFT code, 3 runs (81 atoms): 474 to 836 s each on 16 vCPUs (AMD EPYC, Intel Xeon 6975P-C).", "r²SCAN+rVV10 points that settle a saddle, and its search for lower states, in the DFT code (81 atoms): 787 s on 16 vCPUs (Intel Xeon).", "r²SCAN+rVV10 single point of a clean slab, with the search for lower states, in the DFT code (80 atoms): 640 s on 16 vCPUs (Intel Xeon).", "r²SCAN+rVV10 states of a free atom in the DFT code (1 atoms): 23 s on 8 vCPUs (AMD EPYC).", "r²SCAN+rVV10 single points for the adatom's vibrations in the DFT code, 2 runs (81 atoms): 236 to 277 s each on 16 vCPUs (Intel Xeon, Intel Xeon 6975P-C).", "PBEsol relaxation of a bulk metal in the DFT code (1 atoms): 7 s on 8 vCPUs (AMD EPYC).", "PBEsol relaxation of a clean slab, 2 runs (80 atoms): 19 to 198 s each on 16 vCPUs (AMD EPYC).", "PBEsol single point of a clean slab, with the search for lower states, in the DFT code (80 atoms): 263 s on 16 vCPUs (AMD EPYC).", "PBEsol states of a free atom in the DFT code (1 atoms): 11 s on 8 vCPUs (AMD EPYC).", "PBEsol points that settle a minimum, and its search for lower states, in the DFT code, 3 runs (81 atoms): 300 to 305 s each on 16 vCPUs (AMD EPYC, Intel Xeon, Intel Xeon 6975P-C).", "PBEsol points that settle a saddle, and its search for lower states, in the DFT code (81 atoms): 325 s on 16 vCPUs (AMD EPYC).", "RPBE relaxation of a bulk metal in the DFT code (1 atoms): 6 s on 8 vCPUs (AMD EPYC).", "RPBE relaxation of a clean slab, 2 runs (80 atoms): 22 to 198 s each on 16 vCPUs (AMD EPYC).", "RPBE single point of a clean slab, with the search for lower states, in the DFT code (80 atoms): 338 s on 16 vCPUs (AMD EPYC).", "RPBE states of a free atom in the DFT code (1 atoms): 7 s on 8 vCPUs (AMD EPYC).", "RPBE points that settle a minimum, and its search for lower states, in the DFT code, 3 runs (81 atoms): 274 to 510 s each on 16 vCPUs (AMD EPYC, Intel Xeon).", "RPBE points that settle a saddle, and its search for lower states, in the DFT code, 3 runs (81 atoms): 359 to 557 s each on 16 vCPUs (AMD EPYC, AMD EPYC 9755, Intel Xeon).", "RPBE single points that steer the search in the DFT code (81 atoms): 38 s on 16 vCPUs (Intel Xeon)."]}